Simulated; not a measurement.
{"formula": "AlSnTaO6", "space_group": "P-31c", "property": "relaxed structure and formation energy", "method": {"name": "r²SCAN", "program": "dft", "known_error": "On oxides and halides in our tests, it missed measured formation enthalpies by 0.07 eV per atom and volumes by 1% on average. Its competing phases and elements may have used any of our builds. Put on one zero, their energies agreed within 0.13 meV per atom in nine of ten, but about one magnetic run in fifty ended in another state."}, "notes": ["A learned potential took the relaxation's first steps, and DFT finished it. No distortion of lower symmetry was looked for, except any that an order of spins or orbitals brings, so the crystal may be unstable against one.", "The values with spin–orbit coupling rest on a further run, with no atom moved. All the others leave it out.", "The hull is built from a list of measured and predicted phases of these elements, in the same method. Most of those were relaxed by a learned potential and then loosely by DFT, which in a few left the potential's cell as it was.", "In our tests the cohesive energies of 22 transition metals missed by 0.4 eV per atom on average, and a compound carries its elements' errors in proportion.", "Our list of phases has no other structure of this formula, so none was compared.", "In a wide-gap oxide of Ti, V, Nb, Ta, Mo or W, the gap in r²SCAN is typically 0 to 15% below the measured edge of absorption, by our tests."], "values": {"formation_energy_eV_per_atom": -2.69, "energy_above_hull_meV_per_atom": 72, "cohesive_energy_eV_per_atom": 6.23, "band_gap_eV": 3.33, "gap_is_direct": false, "least_direct_gap_eV": 3.6, "density_g_per_cm3": 7.29, "volume_Å3_per_atom": 10.7, "magnetic_order": "none", "formation_energy_with_spin_orbit_eV_per_atom": -2.686, "band_gap_with_spin_orbit_eV": 3.33, "least_direct_gap_with_spin_orbit_eV": 3.6, "dimensions_of_bonding": 3, "is_polar": false, "nearest_neighbours_Å": {"Al–O": 1.91, "Ta–O": 1.98, "Sn–O": 2.09}, "neighbours": {"Al": "6 O at 1.91 Å [AlO₆ octahedron, angles 86 to 93°]", "Sn": "6 O at 2.09 Å [SnO₆ octahedron]", "Ta": "6 O at 1.98 Å [TaO₆ octahedron, angles 82 to 95°]", "O": "1 Al at 1.91 Å, 1 Ta at 1.98 Å and 1 Sn at 2.09 Å"}, "shortest_distances_of_other_pairs_Å": {"Al–Ta": 2.88, "Al–Sn": 3.64, "Sn–Ta": 3.64}, "lowest_mixture_of_other_formulas": [{"formula": "AlTaO4", "space_group": "Pbcn", "share_of_atoms": 0.667, "formation_energy_eV_per_atom": -3.209, "structure_is_from": "the Materials Project"}, {"formula": "SnO2", "space_group": "P4_2/mnm", "share_of_atoms": 0.333, "formation_energy_eV_per_atom": -1.869, "structure_is_from": "the Materials Project"}], "energy_above_that_mixture_meV_per_atom": 72}, "structure": {"cell": {"a": 4.996, "c": 8.906}, "sites": [["Al", "2c", "1/3", "2/3", 0.25], ["Sn", "2b", 0, 0, 0], ["Ta", "2d", "2/3", "1/3", 0.25], ["O", "12i", 0.0108, 0.35, 0.1327]], "relaxed_in": "r²SCAN", "before_relaxation": {"source": "a calculated one from the Alexandria database", "space_group": "P-31c", "cell": {"a": 5.053, "c": 9.009}, "sites": [["Al", "2c", "1/3", "2/3", 0.25], ["Sn", "2b", 0, 0, 0], ["Ta", "2d", "2/3", "1/3", 0.25], ["O", "12i", 0.0106, 0.351, 0.1331]]}}, "notes_on_the_results": {"notes": ["Through its 6 O, Al shares edges with 3 Ta, and corners with 6 Sn. Through its 6 O, Sn shares corners with 6 Al and 6 Ta. Through its 6 O, Ta shares edges with 3 Al, and corners with 6 Sn.", "The formation energy is relative to fcc Al, grey Sn, bcc Ta and O₂ molecules.", "No moments survive from a start with parallel spins.", "The band gap is indirect, from Γ to a point near k = (0.33, 0.33, 0.41). The least direct gap lies at a point near k = (0.67, −0.33, 0.48). Here k is in the reciprocal axes of the conventional cell."]}, "run_times": {"relaxation_and_ground_state": ["The learned potential PET-MAD, first guess at the structure, which DFT may not use (18 atoms): 13 s on 4 vCPUs (AMD EPYC).", "r²SCAN single point, 3 runs (18 atoms): from 7 s (48 k-points) to 13 s (320 k-points) on 4 vCPUs (AMD EPYC), summing to 30 s.", "r²SCAN relaxation (18 atoms, 75 k-points, 6 steps): 13 s on 4 vCPUs (AMD EPYC).", "r²SCAN single point with band energies, 3 runs (18 atoms, 75 k-points): from 8 s (bands at 11 k-points) to 15 s (bands at 56 k-points) on 4 vCPUs (AMD EPYC), summing to 34 s.", "r²SCAN+SOC single point with band energies (18 atoms, 48 k-points, bands at 12 k-points): 9 s on 16 vCPUs (AMD EPYC).", "Together these used 8.4 vCPU-minutes."]}}